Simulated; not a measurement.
{"formula": "BaIrSi2", "space_group": "R-3m", "property": "electric field gradients and quadrupole couplings", "method": {"name": "r²SCAN", "program": "dft", "known_error": "These runs use's own PAW data, which differ from the ground state's."}, "notes": ["The gradients are for atoms at rest. Vzz is the tensor's principal value of largest size. A coupling is the size of eQVzz/h, for the isotope's tabulated quadrupole moment Q (Stone, IAEA, INDC(NDS)-0833, 2021).", "Spin–orbit coupling is left out, which can move the gradients at and beside Ir. In our tests it moved some heavy elements' by next to nothing, and Bi's in Bi₂Se₃ by over half."], "caution": "Some of these results are doubtful; see the notes after them.", "structure": {"cell": {"a": 4.1, "c": 17.939}, "sites": [["Ba", "3a", 0, 0, 0], ["Ir", "3b", 0, 0, 0.5], ["Si", "6c", 0, 0, 0.2022]], "relaxed_in": "r²SCAN", "starting_structure": "a calculated one from the Alexandria database"}, "values": {"sites": {"Ba": {"Vzz_1e21_V_per_m2": -5.73, "asymmetry": 0.0, "isotope": "137Ba", "quadrupole_coupling_size_MHz": 32.7, "highest_NQR_line_MHz": 16.3}, "Ir": {"Vzz_1e21_V_per_m2": 25.0, "asymmetry": 0.0, "Vzz_axis": "along c", "isotope": "191Ir", "quadrupole_coupling_size_MHz": 493, "highest_NQR_line_MHz": 247}, "Si": {"Vzz_1e21_V_per_m2": 2.95, "asymmetry": 0.0}}}, "ground_state": {"method": "r²SCAN", "program": "dft", "energy_above_hull_meV_per_atom": 71, "magnetic_order": "none"}, "notes_on_the_results": {"notes": ["By Löwdin's projections in the DFT code, Ir's d orbitals hold 8.12 electrons, and dxy + dx²−y² − (dxz + dyz)/2 − dz² is −0.15, with z along the axis of Vzz. These counts move charge from anions to cations, so they compare only between sites with like neighbours, and to about 0.03 electron. A positive imbalance makes Vzz more positive, but uneven p orbitals, which aren't counted, often outweigh it.", "The gradient at Ir is less sure than the known error says.", "At Ba and Si, a coarser mesh of k-points may change the gradient by up to a quarter, or by 0.04 × 10²¹ V/m² where it is small.", "The remaining notes are on the crystal's structure and ground state.", "Another structure of this formula, one from OQMD in space group C222_1, lies 45 meV per atom below the crystal."]}, "run_times": {"this_property": ["r²SCAN single point with electric field gradients (4 atoms, 12,544 k-points): 3.8 min on 4 vCPUs (Intel Xeon).", "r²SCAN single point with electric field gradients on a coarser k-mesh as a check (4 atoms, 5,324 k-points): 88 s on 4 vCPUs (Intel Xeon).", "r²SCAN single point (4 atoms, 2,560 k-points): 22 s on 4 vCPUs (Intel Xeon).", "Together these used 22 vCPU-minutes."]}}